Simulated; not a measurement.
{"material": "amorphous La₀.₈Hf₀.₂O₀.₉₇N₀.₄₂ on 4H-SiC", "family": "amorphous insulators on GaN and silicon carbide", "design": {"channel": "4H-SiC", "host": "La", "guest": "Hf", "share": 0.2, "nitrogen": 0.3}, "what": "band alignment of amorphous La₀.₈Hf₀.₂O₀.₉₇N₀.₄₂ on 4H-SiC(0001)", "method": "The line-up is the mean of 10 stacks in r²SCAN, and the insulator's edges are the median of 6 vibrating cells in dielectric-dependent PBE0. All were quenched with the learned potential PET-MAD. The channel's edges are HSE06's, with spin–orbit coupling. The code is our DFT code, but for the channel's lattice and spin–orbit shift and the permittivity, which are VASP's. The interfaces are abrupt, with no interlayer. A stack has a gap if r²SCAN gives it over 0.3 eV at its one k-point. The others are averaged in, and the barriers are unsound if they are the majority. The optical permittivity is from r²SCAN in VASP.", "check_against_measurements": {"summary": "Barriers for holes were compared with 18 photoemission values from three groups, mostly of simple oxides on GaN. A change of insulator within one group's values was 0.63 eV off, against 1.03 eV for predicting no change, but among the metal oxides alone it was hardly better than predicting no change. Barriers for electrons failed the same check (1.6 eV off, no better than no change), and oxynitrides, the interface's own dipole and the other properties are unchecked.", "properties": {"barrier for holes": {"bar": "missed, with an error in a change of 0.63 eV, where 0.5 was allowed and predicting no change gives 1.03", "least_change_taken_as_resolved": "0.65 eV"}}, "failed": {"barrier for electrons": "an error in a change of 1.63 eV, against a bar of 0.50 and 1.60 for predicting no change"}}, "known_limit": "Against 12 measured cases on GaN and SiC, ten of this method's conduction edges were within about 0.8 eV, as often high as low. MgO's was about 3 eV too low, and that of an oxide of Al and Ti 1.5 eV too high. So a change in the barrier for electrons between insulators was no better than predicting none.", "caveats": ["By our own rule, a cell is partly crystallised if its cations' strongest Bragg peak is over half a perfect crystal's. Glassy ones have 0.15 to 0.4 of it, and some lie between.", "The hybrid's gaps of these glasses can miss those of real films by about 2 eV either way. Silica's is 9.9 eV against a measured 8.9 (Afanas'ev and Stesmans, 2000), and MgO's barriers on GaN are 2.3 eV for holes and 0.1 for electrons, against a measured 1.2 and 2.8 (Supardan and colleagues, 2019)."], "percent_of_stacks_with_a_gap": 100.0, "channel_gap_ev": 3.137, "values": {"electron_barrier_ev": -0.214, "hole_barrier_ev": 0.441, "insulator_gap_ev": 3.364, "density_g_cm3": 6.536, "optical_permittivity": 4.896}, "standard_errors_of_sampling": {"electron_barrier_ev": 0.143, "hole_barrier_ev": 0.114, "insulator_gap_ev": 0.074, "density_g_cm3": 0.048, "optical_permittivity": 0.042}, "partly_crystallised_but_counted_with_the_rest": {"stacks": "4 of 10", "cells_of_the_glass": "1 of 6"}, "definitions": "The barrier for holes is the channel's valence edge less the insulator's, and that for electrons is the insulator's conduction edge less the channel's. By our own rule, the glass's valence edge passes over one filled level for every 20 anions, which in oxides usually puts it 0.2 to 0.7 eV under the highest, and with nitrogen can put it further. Its conduction edge passes over up to as many empty levels that are spread over fewer than ten atoms.", "run_times": ["r²SCAN and HSE06 on the channel's crystal in our DFT code (8 atoms): 8 s on 16 vCPUs (Intel Xeon).", "melt, quench and vibrations of the glass with PET-MAD, 6 runs (96 atoms): 1,266 to 2,135 s each on 4 vCPUs (AMD EPYC).", "r²SCAN relaxation of the glass in our DFT code, 6 runs (96 atoms): 408 to 1,377 s each on 16 vCPUs (Intel Xeon).", "levels of the glass in our DFT code, once with HSE06 and twice with dielectric-dependent PBE0, 6 runs (96 atoms): 496 to 1,705 s each on 16 vCPUs (Intel Xeon).", "melt and quench of the insulator on the channel with PET-MAD, 10 runs (262 atoms): 794 to 2,759 s each on 16 vCPUs (AMD EPYC, Intel Xeon).", "r²SCAN relaxation of the stack in our DFT code, 10 runs (358 atoms): 247 to 1,007 s each on 16 vCPUs (Intel Xeon)."]}